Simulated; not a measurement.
{"material": "amorphous SiO₂/largely crystalline HfO₂ with an oxide layer of 50% C and 50% Dy", "family": "dipole layers between amorphous silica and largely crystalline hafnia", "design": {"dopant": "Dy", "codopant": "C", "share": 50}, "added_cations_1e14_per_cm2": {"C": 3.63, "Dy": 3.63}, "method": "Learned potentials made this structure. NEP89 quenched the two films, and PET-MAD relaxed them, and then, with every mass set to 25 u, melted the middle of the stack at 5000 K, held it at 3200 K for 4.5 ps, cooled it to 1400 K in 9 ps and then to 100 K, and relaxed it. r²SCAN in our DFT code at 500 eV (PAW, Γ point, dipole correction) then relaxed it for up to 12 steps, towards 0.12 eV/Å. Atoms tagged 0 stayed where the potentials put them, and those tagged 2 moved as one body. The undoped stacks' and crystalline oxides' values were calculated beforehand in our DFT code, with the same PAW files. A threshold shift is the vacuum step of a blank, which is the same stack with a layer of HfO₂, less this stack's. The learned potential is poor for open 4f shells, so it melted Y in place of Dy, and only the DFT relaxation tells the two apart. There Dy is trivalent, with its 4f electrons held in the core, so their levels are left out of the gap. In trials with C alone, no chain of bonds joined the silica to the hafnia in 12 of 16 cells. The shift of such a cell is that of two separate faces with the oxide between them, and not of a bonded gate stack. About half of the carbon was free CO₂.", "check_against_measurements": "This method missed its check: for six elements, differences between mean shifts were 0.32 V off, where 0.25 was allowed and predicting no change gives 0.44. That supports a large change's direction, and not its size. The other quantities are unchecked. No measured shift was compared for C. Measured with Dy alone, in other stacks: about −0.25 V from a 1 nm cap, of which an unknown share reached the interface (Van Elshocht et al., Journal of Vacuum Science and Technology B 27, 209, 2009).", "limits": "There is no silicon channel, gate metal or fixed charge, and the layer was put at the interface by hand. The potentials have no explicit long-range electrostatics. PET-MAD's energies favour large dipoles more than r²SCAN's do, so it probably exaggerates differences between layers. The slab's free faces can set its gap. The melt's height is fixed by an assumed volume for each oxide, which the added thickness mostly repeats.", "note": "This is one small glass. Its step scatters from glass to glass by 0.6 to 1.2 V, depending on the layer, so only the mean of many is a prediction. A state's shares are as our DFT code divides it among the atoms, and another division would give other shares.", "caution": "Some of these results are doubtful; see the notes after them.", "zero_of_the_shifts": "The blank only adds HfO₂ to HfO₂, which should shift nothing, yet its vacuum step lies 0.26 ± 0.05 V from that of the stack with no layer, for an unknown cause. So the zero of these shifts is unsure by about that much, and those from the blank were mostly more negative than the measured ones.", "threshold_shift_of_all_cells_V": {"mean": -0.302, "standard_error": 0.087, "cells": 124, "mean_from_the_stack_with_no_layer": -0.033}, "r2SCAN": {"vacuum_step_hafnia_less_silica_eV": -2.275, "slab_gap_eV": 2.97, "highest_filled_state_shares": {"O": 0.95, "Si": 0.05, "Hf": 0.0, "C": 0.0, "Dy": 0.0}, "lowest_empty_state_shares": {"O": 0.45, "Si": 0.0, "Hf": 0.55, "C": 0.0, "Dy": 0.0}, "threshold_shift_V": 0.725, "largest_force_left_eV_per_angstrom": 0.545, "dopants": {"C": {"effective_coordination_number": 2.7, "oxygen_bond_angstrom": 1.251, "share_of_its_oxygens_on_Si": 0.0, "share_of_its_oxygens_on_Hf": 0.36}, "Dy": {"effective_coordination_number": 5.53, "oxygen_bond_angstrom": 2.274, "share_of_its_oxygens_on_Si": 0.26, "share_of_its_oxygens_on_Hf": 0.48}}, "Si_O_Si_bridges": 46, "oxygens_on_one_Si": 5, "O_O_bonds": 0}, "structure_from_the_learned_potentials": {"cell_angstrom": [10.5, 10.5, 30.0], "elements": "O O Si O O O O O O O Si O O O Si Si O O Si Si O O Si Si O O Si O Si Si O Si Si Si Si Si O Si Si O Si O Si O O O O O Si O O O O O O Si O O O O O O O Si O O Si O O O O O Hf O O Hf O O O O O Hf Hf Hf O Hf O O O O Hf O O O Hf O O Hf Hf O O O O O O O Hf O O O Hf Hf Hf O O O O O O O O Hf O O O Hf Hf Hf O Hf O Hf O O Hf O O O O Hf Hf Hf O O O C O O O Dy C Dy O O O O O O O C O O O Dy C Dy", "tags": "0101110100101101000010010111110001110000000001010000111101111101111110002112122122111122222122111122112112122111211221212211211212222112112212211111111111111111111111", "positions_angstrom": [[8.918, 8.432, 8.448], [2.88, 10.062, 12.793], [9.775, 1.052, 7.214], [8.023, 10.305, 10.123], [9.556, 8.364, 11.021], [5.802, 0.575, 11.29], [4.837, 8.443, 8.046], [10.243, 6.282, 13.57], [6.283, 1.078, 8.662], [0.777, 1.049, 6.627], [6.123, 7.974, 11.654], [5.702, 6.305, 5.618], [0.497, 0.178, 10.978], [4.97, 6.396, 10.011], [7.134, 6.383, 6.49], [1.541, 10.199, 13.811], [3.78, 4.45, 5.363], [2.109, 9.531, 5.502], [1.842, 8.138, 6.343], [5.511, 2.351, 8.016], [7.104, 8.704, 12.717], [2.535, 3.349, 7.316], [4.111, 5.93, 6.013], [8.555, 3.663, 10.61], [6.579, 3.515, 7.793], [0.388, 9.237, 13.177], [0.329, 1.534, 10.052], [4.302, 4.678, 11.779], [0.39, 9.161, 11.536], [8.383, 8.779, 9.915], [4.159, 5.885, 7.637], [8.142, 3.76, 7.515], [2.794, 3.078, 8.885], [1.628, 2.679, 13.768], [2.737, 4.306, 11.521], [0.112, 4.979, 12.733], [8.94, 2.442, 6.915], [2.239, 0.499, 6.2], [9.228, 8.556, 6.857], [8.087, 7.658, 6.088], [5.133, 6.892, 8.48], [8.111, 5.044, 6.49], [3.501, 2.99, 6.052], [4.367, 2.756, 9.085], [4.866, 2.257, 6.542], [10.12, 2.796, 10.744], [2.849, 6.98, 5.694], [6.92, 4.518, 10.767], [3.508, 9.333, 8.375], [3.264, 0.193, 7.481], [6.653, 6.576, 8.032], [2.259, 8.384, 7.912], [7.0, 7.982, 10.278], [1.529, 5.286, 11.978], [2.556, 2.964, 12.451], [3.18, 9.2, 11.41], [0.204, 7.961, 6.4], [2.526, 4.286, 9.913], [7.703, 2.254, 10.744], [6.163, 6.44, 12.246], [4.606, 8.508, 11.812], [1.002, 1.201, 13.678], [8.663, 4.085, 9.026], [6.904, 0.978, 10.198], [3.478, 9.793, 9.925], [9.193, 4.77, 11.822], [5.623, 5.328, 11.11], [1.804, 1.903, 9.44], [0.4, 3.724, 13.745], [9.102, 10.183, 6.605], [2.8, 1.732, 5.269], [9.939, 0.973, 8.834], [10.291, 8.092, 24.304], [3.064, 5.455, 18.99], [1.718, 0.278, 20.935], [6.791, 2.844, 24.306], [0.795, 7.646, 17.36], [1.544, 4.137, 24.678], [3.291, 1.369, 22.917], [4.954, 0.176, 21.163], [10.289, 9.344, 22.72], [3.291, 2.843, 24.304], [9.543, 8.068, 21.134], [8.459, 5.838, 19.199], [7.526, 10.163, 18.247], [2.022, 9.274, 17.359], [8.541, 1.698, 24.731], [3.291, 6.62, 22.919], [6.792, 6.619, 22.918], [8.54, 9.387, 24.678], [8.541, 5.507, 23.206], [8.743, 10.089, 20.888], [10.292, 6.621, 22.915], [1.54, 1.696, 24.729], [3.514, 1.073, 20.023], [8.551, 6.367, 21.186], [7.56, 5.646, 15.136], [0.01, 0.326, 19.93], [3.291, 8.093, 24.306], [5.041, 1.697, 24.73], [4.105, 9.577, 16.609], [8.996, 7.817, 19.209], [10.29, 1.37, 22.918], [4.596, 2.794, 20.299], [5.115, 0.326, 18.804], [5.042, 6.947, 24.73], [6.511, 3.744, 20.557], [6.79, 9.342, 22.722], [10.29, 4.094, 22.724], [6.576, 5.09, 19.04], [6.58, 9.958, 20.127], [1.443, 6.724, 19.043], [6.792, 8.092, 24.305], [1.465, 5.302, 21.095], [8.53, 4.089, 20.467], [5.037, 4.138, 24.679], [8.538, 4.139, 24.68], [1.978, 2.801, 20.243], [6.791, 1.37, 22.919], [1.879, 9.923, 15.384], [8.543, 6.946, 24.731], [5.041, 0.256, 23.206], [0.83, 7.968, 20.456], [10.032, 2.103, 19.599], [3.291, 4.093, 22.721], [0.052, 3.78, 20.492], [6.543, 1.448, 17.888], [1.54, 0.257, 23.203], [5.014, 5.316, 21.056], [5.041, 5.507, 23.206], [5.04, 9.387, 24.679], [8.54, 0.258, 23.206], [6.791, 4.092, 22.723], [4.934, 2.454, 17.107], [3.223, 4.293, 20.624], [1.539, 9.388, 24.677], [3.016, 8.08, 18.664], [7.046, 2.041, 19.663], [3.291, 9.342, 22.721], [10.291, 2.843, 24.306], [3.458, 1.496, 16.406], [1.54, 5.507, 23.206], [1.54, 6.947, 24.731], [8.167, 6.443, 17.166], [9.032, 10.482, 15.709], [4.6, 5.799, 15.752], [2.488, 2.667, 15.172], [4.21, 5.25, 14.825], [8.35, 7.694, 15.376], [4.907, 6.723, 19.111], [8.232, 0.9, 15.382], [9.08, 8.845, 17.236], [7.813, 1.036, 14.182], [4.974, 6.369, 16.701], [0.273, 10.029, 18.167], [2.6, 0.762, 18.104], [10.404, 5.194, 18.993], [6.2, 8.124, 19.938], [5.425, 8.912, 14.908], [8.007, 6.541, 15.885], [1.79, 8.374, 11.183], [7.76, 1.722, 16.281], [4.658, 0.487, 15.016], [6.138, 0.056, 13.266], [4.732, 9.733, 15.513], [8.29, 6.786, 13.23]]}, "structure_after_r2SCAN": {"cell_angstrom": [10.5, 10.5, 30.0], "elements": "O O Si O O O O O O O Si O O O Si Si O O Si Si O O Si Si O O Si O Si Si O Si Si Si Si Si O Si Si O Si O Si O O O O O Si O O O O O O Si O O O O O O O Si O O Si O O O O O Hf O O Hf O O O O O Hf Hf Hf O Hf O O O O Hf O O O Hf O O Hf Hf O O O O O O O Hf O O O Hf Hf Hf O O O O O O O O Hf O O O Hf Hf Hf O Hf O Hf O O Hf O O O O Hf Hf Hf O O O C O O O Dy C Dy O O O O O O O C O O O Dy C Dy", "tags": "0101110100101101000010010111110001110000000001010000111101111101111110002112122122111122222122111122112112122111211221212211211212222112112212211111111111111111111111", "positions_angstrom": [[8.918, 8.432, 8.448], [2.837, 10.157, 12.739], [9.775, 1.052, 7.214], [8.021, 10.35, 10.123], [9.497, 8.376, 11.032], [5.771, 0.589, 11.29], [4.837, 8.443, 8.046], [10.28, 6.386, 13.51], [6.283, 1.078, 8.662], [0.777, 1.049, 6.627], [6.057, 8.08, 11.681], [5.702, 6.305, 5.618], [0.488, 0.186, 10.933], [4.976, 6.428, 10.014], [7.134, 6.383, 6.49], [1.466, 10.325, 13.698], [3.78, 4.45, 5.363], [2.109, 9.531, 5.502], [1.842, 8.138, 6.343], [5.511, 2.351, 8.016], [6.975, 8.868, 12.754], [2.535, 3.349, 7.316], [4.111, 5.93, 6.013], [8.54, 3.702, 10.615], [6.579, 3.515, 7.793], [0.32, 9.323, 13.121], [0.313, 1.564, 10.044], [4.321, 4.709, 11.755], [0.352, 9.189, 11.493], [8.345, 8.823, 9.892], [4.159, 5.885, 7.637], [8.142, 3.76, 7.515], [2.794, 3.078, 8.885], [1.614, 2.763, 13.668], [2.756, 4.37, 11.461], [0.143, 5.074, 12.684], [8.94, 2.442, 6.915], [2.239, 0.499, 6.2], [9.228, 8.556, 6.857], [8.087, 7.658, 6.088], [5.133, 6.892, 8.48], [8.111, 5.044, 6.49], [3.501, 2.99, 6.052], [4.367, 2.756, 9.085], [4.866, 2.257, 6.542], [10.09, 2.801, 10.761], [2.849, 6.98, 5.694], [6.96, 4.604, 10.805], [3.508, 9.333, 8.375], [3.264, 0.193, 7.481], [6.653, 6.576, 8.032], [2.259, 8.384, 7.912], [6.967, 8.053, 10.315], [1.572, 5.368, 11.94], [2.536, 3.011, 12.349], [3.124, 9.236, 11.387], [0.204, 7.961, 6.4], [2.538, 4.335, 9.86], [7.653, 2.305, 10.733], [6.158, 6.537, 12.244], [4.516, 8.517, 11.817], [0.929, 1.319, 13.538], [8.663, 4.085, 9.026], [6.883, 1.009, 10.208], [3.446, 9.814, 9.914], [9.238, 4.847, 11.772], [5.646, 5.394, 11.128], [1.793, 1.932, 9.459], [0.415, 3.835, 13.706], [9.102, 10.183, 6.605], [2.8, 1.732, 5.269], [9.939, 0.973, 8.834], [9.696, 8.958, 24.01], [2.513, 6.224, 18.686], [1.077, 1.128, 20.658], [6.196, 3.71, 24.012], [0.284, 8.399, 17.257], [0.949, 5.003, 24.384], [2.696, 2.234, 22.622], [4.378, 1.04, 20.802], [9.695, 10.209, 22.426], [2.696, 3.708, 24.01], [8.883, 8.926, 20.855], [7.919, 6.651, 18.933], [7.174, 11.041, 17.96], [1.612, 9.956, 17.244], [7.946, 2.564, 24.436], [2.696, 7.485, 22.624], [6.197, 7.484, 22.624], [7.945, 10.253, 24.384], [7.947, 6.372, 22.911], [8.128, 10.949, 20.603], [9.697, 7.487, 22.62], [0.945, 2.562, 24.434], [2.872, 1.945, 19.818], [7.942, 7.191, 20.912], [7.461, 6.135, 14.967], [-0.598, 1.109, 19.592], [2.696, 8.959, 24.011], [4.446, 2.562, 24.436], [3.878, 9.654, 16.727], [8.373, 8.651, 18.955], [9.696, 2.236, 22.624], [4.052, 3.644, 19.986], [4.746, 1.351, 18.288], [4.447, 7.812, 24.436], [5.958, 4.569, 20.294], [6.195, 10.208, 22.428], [9.695, 4.96, 22.43], [6.054, 5.89, 18.783], [6.029, 10.863, 19.727], [0.893, 7.483, 18.92], [6.198, 8.957, 24.011], [0.903, 6.147, 20.795], [7.99, 4.893, 20.224], [4.442, 5.003, 24.385], [7.943, 5.004, 24.386], [1.452, 3.603, 20.041], [6.196, 2.235, 22.624], [1.741, 10.086, 15.266], [7.949, 7.812, 24.436], [4.446, 1.122, 22.911], [0.173, 8.833, 20.222], [9.517, 2.914, 19.244], [2.696, 4.959, 22.426], [-0.521, 4.57, 20.213], [6.441, 2.402, 17.594], [0.945, 1.123, 22.909], [4.441, 6.189, 20.759], [4.446, 6.373, 22.912], [4.446, 10.253, 24.384], [7.945, 1.124, 22.911], [6.196, 4.958, 22.428], [4.923, 3.376, 16.684], [2.699, 5.137, 20.33], [0.944, 10.253, 24.382], [2.451, 8.82, 18.678], [6.584, 2.845, 19.489], [2.696, 10.207, 22.427], [9.696, 3.708, 24.012], [3.593, 2.043, 16.474], [0.945, 6.373, 22.912], [0.945, 7.812, 24.436], [7.648, 7.275, 16.931], [8.418, 11.015, 15.316], [4.384, 6.1, 15.478], [2.506, 2.758, 15.035], [4.191, 5.582, 14.469], [8.429, 8.122, 15.058], [4.351, 7.552, 18.71], [7.827, 1.629, 15.078], [8.7, 9.514, 16.932], [7.28, 1.846, 13.949], [4.558, 6.644, 16.503], [-0.193, 10.827, 17.856], [2.235, 1.43, 17.932], [9.842, 5.971, 18.734], [5.585, 9.043, 19.528], [5.215, 9.098, 15.003], [7.834, 7.126, 15.631], [1.745, 8.388, 11.177], [7.715, 2.532, 16.0], [4.679, 0.7, 15.33], [5.957, 0.204, 13.321], [4.578, 9.905, 15.698], [8.385, 6.983, 12.995]]}, "notes_on_the_results": {"known_limit": "Where our DFT code holds a lanthanide's 4f shell in the core, it uses pslibrary's PAW files with an added f projector. That projector was set by agreement with VASP, so a repeat in VASP isn't wholly independent. "}, "run_times": ["melt and quench of 2 cells with the learned potential PET-MAD, 64 runs (166 atoms): 3,417 to 6,874 s each on 4 vCPUs (AMD EPYC, Intel Xeon).", "r²SCAN relaxation in our DFT code, 124 runs (166 atoms): 164 to 922 s each on 16 vCPUs (AMD EPYC, Intel Xeon).", "HSE06 single point in our DFT code, 4 runs (166 atoms): 474 to 797 s each on 16 vCPUs (AMD EPYC, Intel Xeon)."]}